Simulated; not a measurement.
{"formula": "K3PuSi2O7", "space_group": "Cmcm", "property": "relaxed structure and formation energy", "method": {"name": "r²SCAN+U (U = 1 eV on Pu)", "program": "dft", "known_error": "On 18 oxides and halides of Np and Pu in our tests, each left out of the fit of its elements' energies, it missed measured formation enthalpies by 0.04 eV per atom on average, but, partly against estimated enthalpies, it put some halides 0.05 to 0.27 too low."}, "notes": ["A learned potential took the relaxation's first steps, and DFT finished it. No distortion of lower symmetry was looked for, except any that an order of spins or orbitals brings, so the crystal may be unstable against one.", "The values with spin–orbit coupling rest on a further run, with no atom moved and the spins started along c. All the others leave it out.", "The hull is built from a list of measured and predicted phases of these elements, in the same method. Most of those were relaxed by a learned potential and then loosely by DFT, which in a few left the potential's cell as it was.", "The energies of the metals with a U, and of O₂, F₂ and Cl₂, each have a shift that is fitted to measured formation enthalpies.", "The density takes Pu's mass number as 244.", "A label such as K1 counts that element's sites, in the structure's order.", "The formation energy is relative to bcc K, Pu's fitted energy, diamond Si and O₂'s fitted energy.", "The moments on plutonium are the spins alone, without the orbital moment, which opposes the spin and is usually as large or larger. The real moments on plutonium, and their order, may be quite different, or they may vanish. With five 5f electrons plutonium's real moment is about 1 μB at most, and with six it is zero, so a larger spin here doesn't mean a larger real moment.", "Plutonium has no stable isotope, so this crystal is radioactive.", "The formation energy isn't corrected for spin–orbit coupling.", "In our tests on NpO₂ and PuO₂, the gap in r²SCAN+U was 0.9 to 1.4 eV too narrow (against the measured gaps in McCleskey et al., J. Appl. Phys. 113, 013515, 2013).", "With spin–orbit coupling a gap in r²SCAN+U is usually too narrow, so it needn't be nearer the real one than the gap without.", "r²SCAN+U can choose the wrong magnetic order, or give one to a crystal that really has none."], "caution": "Some of these results are doubtful; see the notes after them.", "values": {"formation_energy_eV_per_atom": -2.908, "energy_above_hull_meV_per_atom": 0, "band_gap_eV": 1.76, "gap_is_direct": true, "least_direct_gap_eV": 1.76, "density_g_per_cm3": 4.16, "volume_Å3_per_atom": 16.28, "magnetic_order": "ferromagnetic", "kind_of_order_is_decided_in_this_method": false, "net_moment_μB_per_formula_unit": 5.0, "band_gap_with_spin_orbit_eV": 1.29, "dimensions_of_bonding": 3, "is_polar": false, "nearest_neighbours_Å": {"Si–O": 1.62, "Pu–O": 2.36, "K–O": 2.75}, "neighbours": {"K1": "7 O (4 at 2.75, 1 at 2.86 and 2 at 2.97 Å)", "K2": "9 O at 2.81 to 3.35 Å and 1 Si at 3.27 Å [2 more O at 3.92 Å]", "Pu": "6 O at 2.36 Å [PuO₆ octahedron, angles 85 to 95°]", "Si": "4 O (2 at 1.62, 1 at 1.63 and 1 at 1.66 Å) [SiO₄ tetrahedron]", "O1": "2 Si at 1.66 Å (155° apart) and 1 K at 2.86 Å", "O2": "1 Si at 1.63 Å, 1 Pu at 2.36 Å and 4 K (1 at 2.81, 2 at 2.95 and 1 at 2.97 Å)", "O3": "1 Si at 1.62 Å, 1 Pu at 2.36 Å and 4 K at 2.75 to 3.35 Å"}, "shortest_distances_of_other_pairs_Å": {"Si–Si": 3.24, "K–Pu": 3.55, "Pu–Si": 3.86, "K–K": 3.98}, "lowest_mixture_of_other_formulas": [{"formula": "K2SiO3", "space_group": "Cmce", "share_of_atoms": 0.692, "formation_energy_eV_per_atom": -2.612, "structure_is_by_analogy": true}, {"formula": "Pu2SiO5", "space_group": "C2/c", "share_of_atoms": 0.308, "formation_energy_eV_per_atom": -3.453, "structure_is_by_analogy": true}], "energy_above_that_mixture_meV_per_atom": -38}, "structure": {"cell": {"a": 5.86, "b": 10.139, "c": 14.246}, "sites": [["K", "4c", 0, 0.0259, 0.25], ["K", "8f", 0, 0.3248, 0.5931], ["Pu", "4a", 0, 0, 0], ["Si", "8f", 0, 0.343, 0.1362], ["O", "4c", 0, 0.3081, 0.25], ["O", "8f", 0, 0.2009, 0.0832], ["O", "16h", 0.2275, 0.4264, 0.1099]], "relaxed_in": "r²SCAN+U (U = 1 eV on Pu)", "before_relaxation": {"source": "a guess, made by putting other elements into another crystal's structure, and relaxing or resizing it with learned potentials", "space_group": "P6_3/mmc", "cell": {"a": 5.877, "c": 14.328}, "sites": [["K", "2b", 0, 0, 0.25], ["K", "4f", "1/3", "2/3", 0.5868], ["Pu", "2a", 0, 0, 0], ["Si", "4f", "1/3", "2/3", 0.1353], ["O", "2c", "1/3", "2/3", 0.25], ["O", "12k", 0.1821, 0.3642, 0.0992]]}}, "notes_on_the_results": {"notes": ["The lowest orders that were compared lie within 1 meV per magnetic atom of each other, so in this method the crystal would order only below about 10 K, if at all, unless other pairs of spins couple more strongly.", "The crystal's relaxation began in space group P6_3/mmc with 26 atoms in the primitive cell, and didn't keep that symmetry.", "Through its 6 O, Pu shares corners with 6 Si. Through its 4 O, Si shares corners with 3 Pu and 1 Si (Si–O–Si 155°). That count leaves out K.", "The K₂SiO₃ in the mixture lies 5 meV per atom below a measured form, which is in space group P2_1/c (COD 1530995).", "Another structure of this formula, one built by analogy with a form of K₃LuSi₂O₇, in space group P6_3/mmc, lies 3 meV per atom above the crystal, which counts as a tie, and its volume is about 2% larger.", "The magnetic order is undecided, since the lowest states are too close to rank with confidence.", "Occupations of the f shells' natural orbitals, out of 1 for each spin, with U = 1 eV on Pu: Pu, majority 1.00, 0.99 × 4, 0.06 × 2 and minority 0.05 × 2, 0.04, 0.02 × 3, 0.00. These 5f orbitals are found without spin–orbit coupling, which would mix them, so the real states are combinations of them.", "The electrons with a U may settle in several states, and this is the lowest that a search found in this cell. The orbitals with a U have less symmetry than the starting structure, and the atoms were free to follow. An order of f orbitals can distort a crystal far more here than it really does.", "The band gap is direct, at Γ. Both edges of the gap belong to the majority spin. The valence bands are as high at the zone-boundary point k = (0.5, 0.5, 0), to within 0.01 eV. Here k is in the reciprocal axes of the conventional cell."]}, "run_times": {"relaxation_and_ground_state": ["The learned potential PET-OMat, first guess at the structure, which DFT may not use (26 atoms): 7 s on 4 vCPUs (AMD EPYC).", "r²SCAN+U single point, 10 runs (26 atoms, spin-polarised): from 53 s (16 k-points, light settings) to 3.1 min (24 k-points) on 4 vCPUs (Intel Xeon), summing to 19 min.", "r²SCAN+U single point, 10 runs (spin-polarised): from 30 s (52 atoms, 12 k-points, light settings) to 94 s (52 atoms, 16 k-points, light settings) on 16 vCPUs, summing to 11 min.", "r²SCAN+U search for the lowest filling of the orbitals, 3 runs (26 atoms, 9 k-points, spin-polarised, light settings): 50 s to 7.2 min each on 4 vCPUs (Intel Xeon), summing to 14 min.", "r²SCAN+U relaxation, 3 runs (26 atoms, spin-polarised): from 3.7 min (24 k-points, 10 steps) to 8.2 min (24 k-points, 17 steps) on 16 vCPUs, summing to 18 min.", "r²SCAN+U single point with band energies, 3 runs (26 atoms, spin-polarised): from 18 s (16 k-points, bands at 13 k-points) to 74 s (96 k-points, bands at 13 k-points) on 16 vCPUs, summing to 2.5 min.", "r²SCAN+U+SOC single point with band energies, 2 runs (26 atoms, 16 k-points): 2.1 min (bands at 13 k-points) and 8.7 min (with a search for the band edges over many further k-points) on 16 vCPUs (AMD EPYC).", "Together these used 13 vCPU-hours."]}}